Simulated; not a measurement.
{"formula": "ZnS", "space_group": "P6_3mc", "property": "band gap under pressure", "method": {"name": "r²SCAN, from cells of slightly less and more volume with the shape and atoms relaxed, at 0 K", "program": "dft", "known_error": "In our tests of r²SCAN on nine mostly stiff crystals without moments, the gap's dE/d ln V was on average 1.0 eV from the measured one and its dE/dP 7 meV per GPa, though a soft crystal's error per GPa can be many times that."}, "notes": ["The remaining notes are on the crystal's structure and ground state.", "The gap in r²SCAN is typically 20 to 30% too narrow, by our tests."], "structure": {"cell": {"a": 3.811, "c": 31.137}, "sites": [["Zn", "2a", 0, 0, 0], ["Zn", "2a", 0, 0, 0.2002], ["Zn", "2b", "1/3", "2/3", 0.1001], ["Zn", "2b", "1/3", "2/3", 0.4001], ["Zn", "2b", "1/3", "2/3", 0.8001], ["S", "2a", 0, 0, 0.0749], ["S", "2a", 0, 0, 0.2751], ["S", "2b", "1/3", "2/3", 0.1752], ["S", "2b", "1/3", "2/3", 0.475], ["S", "2b", "1/3", "2/3", 0.8751]], "relaxed_in": "r²SCAN", "starting_structure": "a measured one from the Crystallography Open Database"}, "values": {"gap_slope_with_pressure_meV_per_GPa": 58.8, "gap_slope_with_log_volume_eV": -4.61, "least_direct_gap_slope_with_log_volume_eV": -4.61, "hydrostatic_bulk_modulus_GPa": 78.5}, "measured": ["Measured on ZnS (phase not stated): bulk modulus 77.6 GPa.", "Measured on ZnS (phase not stated): bulk modulus 76.3 GPa.", "Measured on ZnS (F-43m): bulk modulus 77.1 GPa.", "Measured on ZnS (zinc-blende, F-43m): pressure slope of the gap 67.2 meV/GPa (298 K, direct gap, linear coefficient of quadratic fit, optical absorption).", "Measured on ZnS (phase not stated): pressure slope of the gap 58 meV/GPa.", "Measured on ZnS (phase not stated): pressure slope of the gap 57 meV/GPa (direct gap E0)."], "ground_state": {"method": "r²SCAN", "program": "dft", "energy_above_hull_meV_per_atom": 0, "band_gap_eV": 2.72, "magnetic_order": "none"}, "notes_on_the_results": {"notes": ["With 2% less and more volume (steps of 0.02 in ln V), and the shape and atoms relaxed, the pressure changes by +1.64 and −1.50 GPa, which is a bulk modulus of 78.5 GPa. Each 1% of volume changes a by 0.34% and c by 0.32%.", "The r²SCAN gap changes by +93 meV when squeezed and by −92 meV when stretched, so dE/d ln V is −4.61 eV and dE/dP is 58.8 meV per GPa.", "The gap stays direct, so the least direct gap has nearly the same slope."]}, "run_times": {"this_property": ["r²SCAN relaxation in a fixed cell, 5 runs (20 atoms, 200 k-points): from 15 s (1 step) to 69 s (4 steps) on 16 vCPUs, summing to 2.3 min.", "r²SCAN single point with band energies, 3 runs (20 atoms, 36 k-points, bands at 19 k-points): 13 to 22 s each on 4 vCPUs (AMD EPYC), summing to 49 s.", "Together these used 40 vCPU-minutes."]}}